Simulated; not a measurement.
{"formula": "Ge4SiSe6", "space_group": "Cc", "property": "band gap", "method": {"name": "HSE06, without phonons or spin–orbit coupling, but for the values that name the coupling", "program": "dft", "known_error": "In our tests on 150 semiconductors to which it gave 1 to 4 eV, HSE06 missed the measured gap by 0.3 eV on average, and was up to about 1 eV too narrow in ionic ones."}, "notes": ["HSE06's band edges were sought on its k-mesh, at points where the ground state's bands lie at or near their edges, and where its own levels pointed to a narrower gap. So a place that symmetry doesn't fix is usually taken from those bands, and is only rough.", "In our tests on 16 gaps under 4 eV, HSE06 with the coupling was 0.2 eV narrower than measured on average, and it can be 1 eV narrower in an ionic crystal.", "Coordinates of k are in the reciprocal axes of the conventional cell."], "values": {"band_gap_eV": 1.69, "gap_type": "indirect", "valence_top_at": "near k = (0.72, 0.17, 0.13)", "conduction_bottom_at": "near k = (0, 0.2, 0)", "least_direct_gap_eV": 1.82, "least_direct_gap_at": "near k = (0.6, 0.2, 0.2)", "band_gap_with_spin_orbit_eV": 1.62}, "structure": {"cell": {"a": 16.217, "b": 6.899, "c": 13.115, "beta": 124.92}, "sites": [["Ge", "4a", 0, 0.0456, 0], ["Ge", "4a", 0.0143, 0.3965, 0.3014], ["Ge", "4a", 0.1684, 0.1619, 0.7972], ["Ge", "4a", 0.3213, 0.3081, 0.1776], ["Si", "4a", 0.2636, 0.2205, 0.5879], ["Se", "4a", 0.0209, 0.2237, 0.8371], ["Se", "4a", 0.1005, 0.2747, 0.5251], ["Se", "4a", 0.1345, 0.1673, 0.2084], ["Se", "4a", 0.3037, 0.4678, 0.5134], ["Se", "4a", 0.3041, 0.0499, 0.0241], ["Se", "4a", 0.3563, 0.1923, 0.796]], "relaxed_in": "r²SCAN+rVV10", "starting_structure": "a calculated one from the Alexandria database"}, "ground_state": {"method": "r²SCAN+rVV10", "program": "dft", "energy_above_hull_meV_per_atom": 131, "band_gap_eV": 1.32, "magnetic_order": "none"}, "notes_on_the_results": {"notes": ["The gap with spin–orbit coupling is HSE06's, less the 0.07 eV that the coupling takes from the gap in r²SCAN on this structure."]}, "run_times": {"this_property": ["HSE06 single point with band energies (22 atoms, 24 k-points, bands at 3 k-points): 53 s on 32 vCPUs (AMD EPYC).", "r²SCAN single point, 2 runs (22 atoms): 20 s (24 k-points) and 44 s (72 k-points) on 4 vCPUs.", "r²SCAN single point with band energies (22 atoms, 24 k-points, bands at 54 k-points): 32 s on 16 vCPUs (AMD EPYC).", "r²SCAN single point with band energies (22 atoms, 24 k-points, bands at 28 k-points): 2.5 min on 4 vCPUs (Intel Xeon Platinum 8488C).", "r²SCAN+SOC single point with band energies (22 atoms, 24 k-points, with a search for the band edges over many further k-points): 3.1 min on 16 vCPUs (AMD EPYC).", "Together these used 1.7 vCPU-hours.", "Of these, the runs added for a study of the band edges with spin–orbit coupling (methods run: r²SCAN, r²SCAN+SOC) used 72 vCPU-minutes.", "A calculation may also rest on runs that weren't added for it."]}}